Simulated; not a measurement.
{"formula": "BaIn2Sn2", "space_group": "I4/mmm", "property": "relaxed structure and formation energy", "method": {"name": "r²SCAN", "program": "dft", "known_error": "On alloys and other crystals with few anions or none in our tests, it missed measured formation enthalpies by 0.05 eV per atom and volumes by 1.5% on average. Its competing phases and elements may have used any of our builds. Put on one zero, their energies agreed within 0.13 meV per atom in nine of ten, but about one magnetic run in fifty ended in another state."}, "notes": ["A learned potential took the relaxation's first steps, and DFT finished it. No distortion of lower symmetry was looked for, except any that an order of spins or orbitals brings, so the crystal may be unstable against one.", "The values with spin–orbit coupling rest on a further run, with no atom moved. All the others leave it out.", "The hull is built from a list of measured and predicted phases of these elements, in the same method. Most of those were relaxed by a learned potential and then loosely by DFT, which in a few left the potential's cell as it was.", "The states at the Fermi level are averaged over about 0.1 eV.", "The formation energy is relative to bcc Ba, tetragonal In and grey Sn.", "r²SCAN puts grey tin, the reference for Sn, about 0.1 eV per atom too far below white tin, the metal (against the real difference in Mehl et al., arXiv:2010.07168). So a metal's formation energy can be about 0.1 eV too high for each Sn atom, as our fit to measured intermetallics also finds, with a wide scatter. That changes its energy above the hull only where elemental Sn is a competing phase."], "caution": "Some of these results are doubtful; see the notes after them.", "values": {"formation_energy_eV_per_atom": -0.411, "energy_above_hull_meV_per_atom": 55, "cohesive_energy_eV_per_atom": 3.08, "band_gap_eV": 0.0, "states_at_fermi_level_per_eV_per_atom": 0.41, "unenhanced_sommerfeld_coefficient_mJ_per_K2_per_mol_of_atoms": 0.97, "density_g_per_cm3": 6.26, "volume_Å3_per_atom": 32.04, "magnetic_order": "none", "formation_energy_with_spin_orbit_eV_per_atom": -0.412, "band_gap_with_spin_orbit_eV": 0.0, "states_at_fermi_level_with_spin_orbit_per_eV_per_atom": 0.4, "dimensions_of_bonding": 3, "is_polar": false, "nearest_neighbours_Å": {"In–Sn": 3.02, "Ba–Sn": 3.83}, "neighbours": {"Ba": "8 Sn at 3.83 Å and 8 In at 4.10 Å", "In": "4 Sn at 3.02 Å, 4 In at 3.50 Å and 4 Ba at 4.10 Å", "Sn": "4 In at 3.02 Å, 1 Sn at 3.08 Å and 4 Ba at 3.83 Å"}, "lowest_mixture_of_other_formulas": [{"formula": "BaIn4", "space_group": "I4/mmm", "share_of_atoms": 0.5, "formation_energy_eV_per_atom": -0.513, "structure_is_from": "the Materials Project"}, {"formula": "BaSn2", "space_group": "P-3m1", "share_of_atoms": 0.3, "formation_energy_eV_per_atom": -0.696, "structure_is_from": "the Materials Project"}, {"formula": "Sn", "share_of_atoms": 0.2}], "energy_above_that_mixture_meV_per_atom": 55}, "structure": {"cell": {"a": 4.953, "c": 13.062}, "sites": [["Ba", "2a", 0, 0, 0], ["In", "4d", 0, 0.5, 0.25], ["Sn", "4e", 0, 0, 0.3821]], "relaxed_in": "r²SCAN", "before_relaxation": {"source": "a calculated one from the Alexandria database", "space_group": "I4/mmm", "cell": {"a": 4.968, "c": 13.258}, "sites": [["Ba", "2a", 0, 0, 0], ["In", "4d", 0, 0.5, 0.25], ["Sn", "4e", 0, 0, 0.3847]]}}, "notes_on_the_results": {"notes": ["In a separate calculation of its elastic constants at 0 K, a strain lowered the structure's energy, so it came out mechanically unstable. These values are for it undistorted.", "Another structure of this formula, one from OQMD in space group I4/mmm too but with its atoms arranged differently, lies 38 meV per atom below the crystal. That structure has a formation energy of −0.448 eV per atom and 31.5 Å³ per atom, and is listed with 5 atoms in its primitive cell. On its own mesh of k-points, that structure's gap is zero in r²SCAN.", "No moments survive from a start with parallel spins."]}, "run_times": {"relaxation_and_ground_state": ["The learned potential PET-MAD, first guess at the structure, which DFT may not use (5 atoms): 10 s on 4 vCPUs (AMD EPYC).", "r²SCAN single point, 4 runs (5 atoms): from 6 s (200 k-points, light settings) to 11 s (576 k-points) on 4 vCPUs (Intel Xeon), summing to 34 s.", "r²SCAN relaxation, 2 runs (5 atoms, 243 k-points): 9 s (2 steps) and 19 s (8 steps) on 4 vCPUs (Intel Xeon).", "r²SCAN relaxation (5 atoms, 576 k-points, 5 steps): 23 s on 16 vCPUs (Intel Xeon).", "r²SCAN single point with band energies (5 atoms, 256 k-points, bands at 153 k-points): 21 s on 4 vCPUs (Intel Xeon).", "r²SCAN single point with density of states (5 atoms, 147 k-points, 1,176-point k-mesh for the density of states): 15 s on 4 vCPUs (Intel Xeon).", "r²SCAN+SOC single point with density of states (5 atoms, 147 k-points, 1,176-point k-mesh for the density of states): 19 s on 16 vCPUs (Intel Xeon).", "Together these used 18 vCPU-minutes."]}}